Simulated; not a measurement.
{"material": "amorphous In₁₉Sb₁₉Ge₁₃Se₄₉", "nominal_atomic_percent": {"Ge": 13.0, "In": 19.0, "Sb": 19.0, "Se": 49.0}, "how_its_cells_were_made": "A learned potential (a NEP) cooled 6 melts of about 100 atoms (starting temperature 1200 K) at 0.7 to 2.1 K/ps, under 0.3 GPa, and another, PET-MAD, annealed them. VASP, in r²SCAN+rVV10 without spin, then relaxed each glass's atoms and volume at 0 K. The melts were cooled under a load, which was chosen to bring six trial glasses near their measured densities. So fast a quench leaves more disorder than a real glass has, and the composition may really crystallise or unmix.", "cell": "Number 4 of 6. One cell's values scatter about the glass's.", "atoms_in_the_cell": {"Ge": 13, "In": 19, "Sb": 19, "Se": 49}, "structure": {"method": "A learned potential's quench, last relaxed in r²SCAN+rVV10 by our DFT code.", "cubic_cell_side_angstrom": 14.17, "positions_angstrom": {"Ge": [[8.34, 0.46, 3.24], [5.83, 9.93, 2.66], [7.95, 12.51, 11.91], [6.97, 9.23, 13.44], [0.56, 12.12, 13.43], [6.95, 3.42, 4.55], [12.26, 6.73, 7.03], [13.07, 3.16, 8.64], [9.46, 6.18, 4.84], [0.4, 13.48, 5.49], [5.48, 3.99, 7.82], [9.3, 11.54, 10.08], [11.6, 0.13, 11.84]], "In": [[6.77, 0.69, 7.1], [7.56, 7.84, 9.61], [10.55, 6.81, 12.74], [0.61, 4.61, 0.78], [11.43, 3.3, 1.84], [13.13, 7.9, 10.69], [13.8, 4.35, 4.47], [1.9, 5.09, 7.6], [9.39, 3.92, 8.07], [8.22, 2.0, 0.03], [7.16, 6.23, 1.86], [7.0, 4.35, 11.01], [3.42, 11.65, 4.72], [2.73, 0.85, 8.18], [4.65, 8.18, 6.27], [3.67, 7.81, 11.41], [1.29, 4.56, 11.22], [6.15, 11.11, 7.58], [9.81, 9.61, 2.46]], "Sb": [[11.78, 12.36, 2.92], [5.78, 14.05, 11.28], [8.46, 11.29, 0.18], [4.02, 6.16, 13.75], [11.03, 10.39, 13.09], [13.23, 13.47, 7.87], [13.86, 0.22, 3.06], [12.1, 3.11, 12.19], [4.13, 12.15, 12.73], [8.33, 12.06, 3.99], [2.92, 6.06, 3.33], [10.68, 12.63, 5.62], [13.51, 10.57, 7.59], [3.79, 12.58, 1.68], [12.23, 12.78, 14.04], [2.09, 0.04, 12.75], [13.42, 9.94, 2.91], [2.94, 10.53, 10.65], [10.85, 9.93, 6.56]], "Se": [[2.72, 3.86, 13.25], [7.53, 8.25, 3.43], [12.31, 2.04, 4.12], [9.03, 4.66, 2.9], [12.57, 5.41, 9.12], [4.06, 5.64, 6.19], [11.62, 8.63, 4.41], [5.04, 2.31, 5.96], [11.23, 4.75, 5.9], [2.66, 0.11, 5.64], [0.35, 6.58, 5.91], [1.71, 6.66, 9.75], [0.6, 10.99, 5.26], [10.04, 4.04, 13.81], [10.07, 0.82, 1.62], [9.17, 0.46, 12.04], [0.14, 2.29, 10.51], [0.47, 2.9, 6.84], [6.2, 3.23, 13.12], [2.78, 0.69, 1.01], [5.01, 4.83, 2.37], [7.46, 2.33, 9.17], [6.17, 12.7, 5.37], [6.48, 1.22, 2.05], [7.7, 5.13, 6.41], [8.72, 1.66, 5.33], [1.24, 13.19, 9.29], [6.33, 9.7, 11.18], [13.44, 5.57, 12.67], [11.53, 12.37, 10.25], [4.93, 9.08, 0.48], [11.9, 8.74, 0.75], [1.96, 7.03, 0.94], [11.06, 1.96, 8.58], [5.47, 6.21, 9.92], [1.79, 3.57, 3.07], [13.38, 2.23, 0.14], [1.61, 11.15, 1.23], [7.12, 8.68, 7.07], [9.18, 5.59, 10.22], [3.61, 10.38, 7.32], [9.83, 9.23, 9.86], [3.38, 3.18, 9.21], [0.54, 10.39, 11.75], [3.9, 8.84, 3.81], [8.41, 12.39, 8.04], [5.01, 13.5, 8.83], [7.7, 6.94, 13.53], [12.76, 5.57, 2.32]]}}, "density": {"method": "The volume that VASP's r²SCAN+rVV10 gave after the learned potential's quench.", "known_error": "It was about 4% under the measured density in 32 chalcogenide glasses and films.", "g_per_cm3": 5.43}, "thermal_conductivity": {"method": "Calculated by the harmonic theory of Allen and Feldman, in r²SCAN+rVV10 without spin, by our plane-wave PAW DFT code. That relaxed the cell's atoms again at its volume, to 0.003 eV/Å, and found its force constants by perturbation theory, at 300 eV and Γ. They were interpolated to 4×4×4 wavevectors. The long-ranged forces of the Born charges are left out in this cell, and the levels there are smeared by 0.05 eV. A mode's diffusivity sums its couplings to the others by the heat flux, and we gave that sum's delta function a Gaussian's standard deviation of 0.37 meV, which is four spacings of the lower half of the modes. The modes have Bose–Einstein statistics, and the structure is frozen at every temperature. Anharmonicity, the long free paths of sound waves, any electrons' heat and a film's interfaces are left out.", "known_error": "It usually reads low, and it failed its check on changes. For about 35 chalcogenide glasses and films at room temperature, it gave a median of about 0.75 of the measured value, and 0.6 to 1.15 for eight in ten. Most bulk selenides read about 0.7, as did Ge₂Sb₂Te₅, the best-measured film, while one laboratory's films and two Te-rich glasses mostly read high. It followed the changes among bulk Ge–Ga–Se glasses, but among like tellurides it did worse than assuming none. Other temperatures are unchecked, and many such glasses soften or crystallise below 600 K.", "at_300_k_w_per_m_k": 0.189, "along_x_y_and_z_at_300_k_w_per_m_k": [0.199, 0.158, 0.21], "by_temperature_w_per_m_k": {"100 K": 0.17, "150 K": 0.181, "200 K": 0.186, "250 K": 0.188, "300 K": 0.189, "400 K": 0.19, "500 K": 0.191, "600 K": 0.191}, "notes_on_the_results": {"cautions": ["Its response to a field was very uneven, or off by over 10% by the program's estimate, so it was run again without the field."]}}, "notes_on_the_results": {"remarks": ["3 of the 6 melts showed Bragg peaks at first, and ended amorphous only when cooled again, faster."]}, "run_times": ["r²SCAN+rVV10 relaxation, perturbation theory with a field and Allen–Feldman sums in our DFT code (100 atoms): 970 s on 16 vCPUs (AMD EPYC).", "r²SCAN+rVV10 relaxation, perturbation theory and Allen–Feldman sums in our DFT code (100 atoms): 865 s on 16 vCPUs (AMD EPYC)."]}